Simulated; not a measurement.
{"formula": "UNi2As2", "space_group": "P4/nmm", "property": "Bader charges", "method": {"name": "r²SCAN, with Bader's analysis of the density", "program": "our DFT code", "known_error": "In our tests on over 100 crystals, our DFT code's and VASP's mean charges of an element differed by 0.01 e in the median, and by about 0.3 e at most, in perchlorates, where our DFT code's match a calculation with all the electrons."}, "notes": ["Sites are numbered by element in the order of the structure's list, and are given only where an element's atoms differ by 0.05 e or more.", "A Bader charge is not an oxidation state: in a salt it's usually smaller, and in an alloy it also counts how the atoms share the space.", "Our own script averages the atoms' charges, and gives any maximum of the density on a bond between two like atoms of a non-metal or metalloid to those atoms.", "Electrons between the atoms, as in an electride, count as an atom's unless the density has a maximum there.", "The values leave out spin–orbit coupling.", "The remaining notes are on the crystal's structure and ground state.", "A real form can lie above another if it is made at high pressure or temperature. DFT can also misrank two forms, as r²SCAN puts rutile above anatase, and hcp Co above bcc.", "A partly filled 5f shell has several states in r²SCAN, and a calculation can end in one that is up to 0.1 eV per atom above the lowest, with another gap and another ranking of the magnetic orders. In our tests, r²SCAN's volumes for metals with moments on uranium ran from 4% too small to 7% too large.", "DFT can miss strong correlation in the 5f bands of uranium, so the real states at the Fermi level may be quite different.", "r²SCAN can give a metal moments that are too large, or that the real one lacks, and can choose the wrong order."], "caution": "The crystal's structure or ground state is in some doubt; see the notes after the results.", "structure": {"origin_choice": 2, "cell": {"a": 4.195, "c": 9.189}, "sites": [["U", "2c", 0.25, 0.25, 0.2471], ["Ni", "2a", 0.75, 0.25, 0], ["Ni", "2c", 0.25, 0.25, 0.6167], ["As", "2b", 0.75, 0.25, 0.5], ["As", "2c", 0.25, 0.25, 0.8701]], "relaxed_in": "r²SCAN", "starting_structure": "a calculated one from the Materials Project"}, "values": {"mean_charges_e": {"U": 1.61, "Ni": -0.18, "As": -0.63}, "charges_of_unlike_sites_e": {"As1": -0.5, "As2": -0.76}, "mean_basin_volumes_Å3": {"U": 20.4, "Ni": 12.4, "As": 17.8}}, "ground_state": {"method": "r²SCAN", "program": "our DFT code", "energy_above_hull_meV_per_atom": 24, "magnetic_order": "antiferromagnetic", "kind_of_order_is_decided_in_this_method": false}, "notes_on_the_results": {"notes": ["The remaining notes are on the crystal's structure and ground state.", "The crystal lies 24 meV per atom above another structure of this formula, one built by analogy with a form of ThNi₂P₂, in space group Pnma.", "The ground state's moments on uranium are the spins alone, without the orbital moments that spin–orbit coupling brings. The real moments on uranium, and their order, may be quite different, and in many such metals they vanish.", "The magnetic order is undecided, since the lowest states are too close to rank with confidence.", "In its magnetic order, a distortion strains the crystal by up to 0.6%, which is averaged out in the structure that is given.", "Spin–orbit coupling takes the ground state's density of states at the Fermi level from 0.52 to 0.64 per eV per atom."]}, "run_times": {"this_property": ["Our DFT code, r²SCAN single point with Bader charges (20 atoms, 294 k-points, spin-polarised): 2.2 min on 16 vCPUs (AMD EPYC)."]}}